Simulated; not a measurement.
{"formula": "Mg3Rh4Bi", "space_group": "R-3m", "property": "relaxed structure and formation energy", "method": {"name": "r²SCAN", "program": "dft", "known_error": "On alloys and other crystals with few anions or none in our tests, it missed measured formation enthalpies by 0.05 eV per atom and volumes by 1.5% on average. Its competing phases and elements may have used one too. Put on one zero, their energies agreed within 0.13 meV per atom in nine of ten, but about one magnetic run in fifty ended in another state."}, "notes": ["A learned potential took the relaxation's first steps, and DFT finished it. No distortion of lower symmetry was looked for, except any that an order of spins or orbitals brings, so the crystal may be unstable against one.", "The values with spin–orbit coupling rest on a further run, with no atom moved. All the others leave it out. In our tests on four compounds of Pb, formation energies lay 0.12 eV per atom below measured enthalpies on average without the coupling, and 0.03 below with it.", "The hull is built from a list of measured and predicted phases of these elements, in the same method. Most of those were relaxed by a learned potential and then loosely by DFT, which in a few left the potential's cell as it was.", "In our tests the cohesive energies of 22 transition metals missed by 0.4 eV per atom on average, and a compound carries its elements' errors in proportion.", "Without spin–orbit coupling, which lowers free atoms of Tl, Pb, Bi and Po, the cohesive energy is too high.", "The states at the Fermi level are averaged over about 0.1 eV.", "A label such as Mg1 counts that element's sites, in the structure's order.", "The formation energy is relative to hcp Mg, fcc Rh and rhombohedral Bi."], "values": {"formation_energy_eV_per_atom": -0.469, "energy_above_hull_meV_per_atom": 18, "cohesive_energy_eV_per_atom": 4.12, "band_gap_eV": 0.0, "states_at_fermi_level_per_eV_per_atom": 0.23, "unenhanced_sommerfeld_coefficient_mJ_per_K2_per_mol_of_atoms": 0.55, "density_g_per_cm3": 9.18, "volume_Å3_per_atom": 15.68, "magnetic_order": "none", "formation_energy_with_spin_orbit_eV_per_atom": -0.441, "band_gap_with_spin_orbit_eV": 0.0, "states_at_fermi_level_with_spin_orbit_per_eV_per_atom": 0.23, "dimensions_of_bonding": 3, "is_polar": false, "nearest_neighbours_Å": {"Mg–Rh": 2.63, "Rh–Bi": 2.71}, "neighbours": {"Mg1": "8 Rh at 2.74 Å and 6 Mg at 3.08 Å", "Mg2": "8 Rh at 2.63 to 2.84 Å, 3 Mg at 3.08 Å and 3 Bi at 3.23 Å", "Rh1": "3 Bi at 2.73 Å, 5 Mg (1 at 2.74, 3 at 2.78 and 1 at 2.84 Å) and 6 Rh (3 at 3.14 and 3 at 3.15 Å)", "Rh2": "7 Mg (1 at 2.63, 3 at 2.69 and 3 at 2.74 Å), 1 Bi at 2.71 Å and 6 Rh (3 at 3.15 and 3 at 3.18 Å)", "Bi": "8 Rh (2 at 2.71 and 6 at 2.73 Å) and 6 Mg at 3.23 Å"}, "lowest_mixture_of_other_formulas": [{"formula": "Mg5Rh6Bi", "space_group": "Cmmm", "share_of_atoms": 0.9, "formation_energy_eV_per_atom": -0.489, "structure_is_from": "Alexandria"}, {"formula": "RhBi", "space_group": "P6_3/mmc", "share_of_atoms": 0.1, "formation_energy_eV_per_atom": -0.192, "structure_is_from": "the Materials Project"}], "energy_above_that_mixture_meV_per_atom": -10}, "structure": {"cell": {"a": 4.46, "c": 21.844}, "sites": [["Mg", "3a", 0, 0, 0], ["Mg", "6c", 0, 0, 0.2557], ["Rh", "6c", 0, 0, 0.1255], ["Rh", "6c", 0, 0, 0.3761], ["Bi", "3b", 0, 0, 0.5]], "relaxed_in": "r²SCAN", "before_relaxation": {"source": "a calculated one from the Alexandria database", "space_group": "R-3m", "cell": {"a": 4.5, "c": 22.074}, "sites": [["Mg", "3a", 0, 0, 0], ["Mg", "6c", 0, 0, 0.2557], ["Rh", "6c", 0, 0, 0.1253], ["Rh", "6c", 0, 0, 0.3759], ["Bi", "3b", 0, 0, 0.5]]}}, "notes_on_the_results": {"notes": ["The crystal lies 18 meV per atom above another structure of this formula, one from our own calculations in space group Im-3m. That structure has a formation energy of −0.487 eV per atom and 15.6 Å³ per atom, and is listed with 8 atoms in its primitive cell. On its own mesh of k-points, that structure's gap is zero in r²SCAN.", "The relaxed crystal is itself among the listed phases, one from Alexandria.", "No lower state came from starting with parallel spins."]}, "run_times": {"relaxation_and_ground_state": ["The learned potential PET-MAD, first guess at the structure, which DFT may not use (8 atoms): 10 s on 4 vCPUs (Intel Xeon).", "r²SCAN single point, 5 runs (8 atoms): from 8 s (256 k-points, light settings) to 17 s (864 k-points) on 4 vCPUs (AMD EPYC), summing to 69 s.", "r²SCAN relaxation (8 atoms, 338 k-points, 5 steps): 16 s on 4 vCPUs (AMD EPYC).", "r²SCAN single point with band energies (8 atoms, 392 k-points, bands at 180 k-points): 19 s on 4 vCPUs (AMD EPYC).", "r²SCAN single point with density of states (8 atoms, 196 k-points, 1,568-point k-mesh for the density of states): 16 s on 4 vCPUs (AMD EPYC).", "r²SCAN+SOC single point with density of states (8 atoms, 196 k-points, 1,568-point k-mesh for the density of states): 21 s on 16 vCPUs (AMD EPYC).", "Together these used 14 vCPU-minutes."]}}